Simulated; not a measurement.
{"formula": "ErZn12", "space_group": "I4/mmm", "property": "surface energy and work function", "of": {"face": "(1 1 0)", "terminations": ["half a plane of Zn, with 2 Zn at 0.90 Å and 2 Zn at 1.80 Å beneath it as cut", "half a plane of Zn, with 2 Zn at 0.84 Å and ErZn2 at 2.18 Å beneath it as cut"]}, "method": {"name": "r²SCAN on a slab", "program": "our DFT code", "known_error": "In our r²SCAN tests, work functions were 0.2 eV too low on average and up to 0.7 (37 faces of 16 crystals), and five elements' mean surface energies within 21% of measurement; compounds' are untested."}, "notes": ["The surface stress is rough: in our test on one face of a metal, it went from 0.8 to 1.9 N/m with the mesh and the thickness.", "The cut leaves half of one plane on each side, and a face that ends in a whole plane can have very different values.", "The cut breaks 57.1 Zn–Zn (2.54 to 3.13 Å) and 9.5 Er–Zn (3.09 to 3.34 Å) bonds per nm², for the two new faces together.", "The slab's two sides differ, so its energy and stress are their means, and any pair of numbers is in the order of the terminations.", "The slab is bare and stoichiometric. A learned potential (PET-OMat) chose its cut and starting positions, from which r²SCAN relaxed it, with its middle held. A reconstruction may have been missed, and no other thickness was tried.", "The remaining notes are on the crystal's structure and ground state.", "Er is calculated as trivalent, with its 4f electrons held in the core, so their moment and levels are left out. Its PAW file is pslibrary's, regenerated with an added f projector that was set by agreement with VASP."], "values": {"mean_surface_energy_J_per_m2": 1.28, "work_function_eV": [4.43, 4.27], "mean_tensile_surface_stress_averaged_over_directions_N_per_m": 1.5, "outer_atoms_move_out_from_slab_middle_A": [{"Zn": -0.23}, {"Zn": -0.26}]}, "structure": {"cell": {"a": 8.725, "c": 5.112}, "sites": [["Er", "2a", 0, 0, 0], ["Zn", "8f", 0.25, 0.25, 0.25], ["Zn", "8i", 0.354, 0, 0], ["Zn", "8j", 0.2831, 0.5, 0]], "relaxed_in": "r²SCAN", "starting_structure": "a measured one from the Crystallography Open Database", "slab": {"atoms": 52, "thickness_A": 12.3, "surface_cell": {"a": 6.68, "b": 9.84, "gamma": 73.7}}}, "ground_state": {"method": "r²SCAN", "program": "our DFT code", "energy_above_hull_meV_per_atom": 0, "magnetic_order_without_4f_moments": "none"}, "notes_on_the_results": {"notes": ["Another cut of this face gives 1.33 J/m², as the mean of its two sides.", "Another cut of this face gives 1.36 J/m², as the mean of its two sides.", "Another cut of this face gives 1.31 J/m²."]}, "run_times": {"this_property": ["The learned potential PET-OMat, first guess at the structure, which DFT may not use (13 atoms): 9 s on 4 vCPUs (Intel Xeon).", "The learned potential PET-OMat, screening and relaxations of candidate slabs, 3 runs (at most 112 atoms): from 86 s (1 face) to 8.3 min (12 faces) on 16 vCPUs (AMD EPYC), summing to 11 min.", "Our DFT code, r²SCAN relaxation in a fixed cell, 2 runs (cell with vacuum, 5 steps): 6 s (39 atoms, 36 k-points) and 10 s (78 atoms, 20 k-points) on one H100 GPU.", "Our DFT code, r²SCAN relaxation in a fixed cell, 6 runs (cell with vacuum): from 58 s (26 atoms, 64 k-points, 4 steps) to 6.6 min (78 atoms, 18 k-points, 5 steps) on 16 vCPUs, summing to 15 min.", "Our DFT code, r²SCAN single point, 2 runs: 82 s (13 atoms, 1,215 k-points) and 5.3 min (39 atoms, 81 k-points, cell with vacuum) on 4 vCPUs (Intel Xeon 6975P-C).", "Our DFT code, r²SCAN single point, 12 runs: from 16 s (13 atoms, 11×11×11 k-mesh) to 5.8 min (78 atoms, 45 k-points, cell with vacuum) on 16 vCPUs, summing to 27 min.", "Our DFT code, r²SCAN single point (26 atoms, 630 k-points): 6 s on one H100 GPU.", "Together these used 15 vCPU-hours and 23 s of an H100.", "These runs were for 8 cuts of its faces together."]}}